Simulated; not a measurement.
{"formula": "Li2CeSe2S", "space_group": "Cmmm", "property": "relaxed structure and formation energy", "method": {"name": "r²SCAN", "program": "dft", "known_error": "On compounds other than oxides and halides in our tests, it missed measured formation enthalpies by 0.06 eV per atom and volumes by 1.6% on average. Its competing phases and elements may have used any of our builds. Put on one zero, their energies agreed within 0.13 meV per atom in nine of ten, but about one magnetic run in fifty ended in another state."}, "notes": ["A learned potential took the relaxation's first steps, and DFT finished it. No distortion of lower symmetry was looked for, except any that an order of spins or orbitals brings, so the crystal may be unstable against one.", "The hull is built from a list of measured and predicted phases of these elements, in the same method. Most of those were relaxed by a learned potential and then loosely by DFT, which in a few left the potential's cell as it was.", "The formation energy is relative to bcc Li, fcc Ce, trigonal Se and orthorhombic S₈.", "Our list of phases has no other structure of this formula, so none was compared.", "r²SCAN leaves the 4f electron of trivalent Ce at the Fermi level, which can make an insulator a metal. A partly filled 4f shell has several states in r²SCAN, and a calculation can end in one that is up to 0.1 eV per atom above the lowest."], "caution": "Some of these results are doubtful; see the notes after them.", "values": {"formation_energy_eV_per_atom": -1.672, "energy_above_hull_meV_per_atom": 53, "cohesive_energy_eV_per_atom": 4.19, "band_gap_eV": 0.86, "gap_is_direct": true, "least_direct_gap_eV": 0.86, "density_g_per_cm3": 3.98, "volume_Å3_per_atom": 23.91, "magnetic_order": "none", "dimensions_of_bonding": 3, "is_polar": false, "nearest_neighbours_Å": {"Li–S": 2.66, "Li–Se": 2.7, "Ce–S": 2.75}, "neighbours": {"Li": "2 S at 2.66 Å and 3 Se (1 at 2.70 and 2 at 2.77 Å) [distorted LiS₂Se₃ trigonal bipyramid]", "Ce": "2 S at 2.75 Å and 4 Se at 2.82 Å [CeS₂Se₄ octahedron, angles 84 to 96°]", "Se": "3 Li (1 at 2.70 and 2 at 2.77 Å) and 2 Ce at 2.82 Å", "S": "4 Li at 2.66 Å and 2 Ce at 2.75 Å"}, "shortest_distances_of_other_pairs_Å": {"Li–Li": 3.27, "Li–Ce": 3.83}, "lowest_mixture_of_other_formulas": [{"formula": "Li2Se", "space_group": "Fm-3m", "share_of_atoms": 0.5, "formation_energy_eV_per_atom": -1.429, "structure_is_from": "the Materials Project"}, {"formula": "CeSeS", "space_group": "Immm", "share_of_atoms": 0.5, "formation_energy_eV_per_atom": -2.02, "structure_is_from": "Alexandria"}], "energy_above_that_mixture_meV_per_atom": 53}, "structure": {"cell": {"a": 5.507, "b": 12.441, "c": 4.188}, "sites": [["Li", "4i", 0, 0.1313, 0], ["Ce", "2c", 0.5, 0, 0.5], ["Se", "4i", 0, 0.348, 0], ["S", "2d", 0, 0, 0.5]], "relaxed_in": "r²SCAN", "before_relaxation": {"source": "a calculated one, made by putting other elements into a structure from the Materials Project or the Crystallography Open Database and relaxing it with the learned potential PET-OMat", "space_group": "Cmmm", "cell": {"a": 5.504, "b": 12.49, "c": 4.192}, "sites": [["Li", "4i", 0, 0.1282, 0], ["Ce", "2c", 0.5, 0, 0.5], ["Se", "4i", 0, 0.3475, 0], ["S", "2d", 0, 0, 0.5]]}}, "notes_on_the_results": {"notes": ["Through its 3 Se and 2 S, Li shares edges with 3 Li and 4 Ce, and corners with 6 Li (Li–S/Se–Li 104 to 180°) and 2 Ce. Through its 4 Se and 2 S, Ce shares edges with 8 Li and 2 Ce, and corners with 4 Li and 2 Ce (Ce–S–Ce 180°).", "No moments survive from a start with parallel spins.", "The band gap is direct, at a point near k = (0.55, 0, 0). The conduction bands are as low at the zone-boundary point k = (0.5, 0.5, 0), to within 0.01 eV. Here k is in the reciprocal axes of the conventional cell.", "At its size, the gap in r²SCAN is typically 20 to 40% too narrow, by our tests, and can be under half the real one.", "Its Ce comes out tetravalent, with no moment, which is doubtful in a compound without N, O, F or Cl: in our tests Ce was trivalent in all 30 such compounds that had a gap and a measured structure, though most of their formulas ask for that. So the real crystal, if it exists, may have moments on Ce, and then a narrower gap or none, whatever the method's usual error."]}, "run_times": {"relaxation_and_ground_state": ["r²SCAN single point, 3 runs (6 atoms): from 10 s (64 k-points, spin-polarised) to 19 s (280 k-points) on 4 vCPUs (Intel Xeon), summing to 42 s.", "r²SCAN relaxation (6 atoms, 144 k-points, 5 steps): 15 s on 4 vCPUs (Intel Xeon).", "r²SCAN single point with band energies, 3 runs (6 atoms, 160 k-points): from 8 s (bands at 7 k-points) to 36 s (bands at 172 k-points) on 4 vCPUs (Intel Xeon), summing to 56 s.", "Together these used 7.5 vCPU-minutes."]}}